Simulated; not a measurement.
{"formula": "Y2Cr2O7", "space_group": "C2/m", "property": "refractive index and optical absorption", "method": {"name": "r²SCAN+U by independent particles, moved to HSE06's gap, without excitons, local fields, phonons or spin–orbit coupling", "program": "dft", "known_error": "We have no test on magnets, and in our tests on 54 other crystals with direct gaps over 1.2 eV, it missed the refractive index measured below the gap by 3% on average."}, "notes": ["In a magnet one shift for all transitions is crude, and those within an ion's own shell, which colour many such crystals, are missing.", "The onsets share the error of HSE06's gap. In our tests on 44 magnetic insulators of 3d metals, HSE06 missed the measured gap, mostly an edge of absorption, by 0.7 eV on average, and was usually too wide.", "The remaining notes are on the crystal's structure and ground state.", "In our tests on oxides, the gap in r²SCAN with a U missed measured ones by 0.5 eV on average, and was about as often too wide as too narrow.", "r²SCAN+U can choose the wrong magnetic order, or give one to a crystal that really has none."], "values": {"refractive_index_at_long_wavelengths": 1.99, "electronic_permittivity": 3.95, "refractive_index_at_589_nm": 2.05, "refractive_index_at_589_nm_by_polarisation": {"at 31° from c": 2.01, "at 27° from b": 2.02, "at 4° from a": 2.11}, "birefringence_at_long_wavelengths": 0.076, "birefringence_at_589_nm": 0.103, "abbe_number": 20, "onset_of_direct_absorption_at_1_per_μm_eV": 3.62, "onset_above_band_gap_eV": 0.05, "onset_of_direct_absorption_at_10_per_μm_eV": 3.78, "direct_absorption_at_589_nm_per_μm": 0, "efficiency_of_an_ideal_solar_cell_0.5_μm_thick_by_direct_absorption_percent": 0.8}, "structure": {"cell": {"a": 6.769, "b": 9.311, "c": 5.052, "beta": 101.22}, "sites": [["Y", "4g", 0, 0.3083, 0], ["Cr", "4i", 0.2393, 0, 0.4044], ["O", "2c", 0, 0, 0.5], ["O", "4i", 0.4112, 0, 0.7214], ["O", "8j", 0.234, 0.1592, 0.2114]], "relaxed_in": "r²SCAN+U (U = 1 eV on Cr)", "starting_structure": "a calculated one from the Alexandria database"}, "ground_state": {"method": "r²SCAN+U", "program": "dft", "energy_above_hull_meV_per_atom": 107, "magnetic_order": "antiferromagnetic"}, "notes_on_the_results": {"notes": ["Every transition is moved up by 1.51 eV, which makes the least direct gap 3.57 eV, as in HSE06. That is also its band gap.", "The transition across r²SCAN+U's least direct gap is forbidden or nearly so: its Kane energy 2|p|²/m is under 0.01 eV. No transition at that point up to 3.0 eV higher has a mean Kane energy of 1 eV.", "Some polarisation reaches 1 per μm at 3.59 eV, and at 3.71 eV all of them do, a spread of 0.12 eV. The first polarisation lies at 57° from a and the last at 42° from b, 83° apart.", "Up to 11 eV, the mean ε₂, smoothed by 0.1 eV, has 6 peaks, of which the lowest in energy and the most prominent are 2.2 at 4.0 eV, 3.4 at 5.9 eV, 4.6 at 7.7 eV and 4.9 at 9.3 eV.", "The remaining notes are on the crystal's structure and ground state.", "Another structure of this formula, one built by analogy with a form of Y₂Mn₂O₇, in space group I4_1/a, lies 69 meV per atom below the crystal."]}, "run_times": {"this_property": ["HSE06 single point with band energies (22 atoms, 24 k-points, bands at 9 k-points, spin-polarised): 56 s on 16 vCPUs (Intel Xeon).", "r²SCAN+U single point with independent-particle optics (22 atoms, 140 k-points, 199 bands, k·p interpolation between the k-points, spin-polarised): 2.6 min on 16 vCPUs (Intel Xeon).", "r²SCAN+U single point with independent-particle optics (22 atoms, 140 k-points, 1 k-point for the optics, 72 empty bands, spin-polarised): 77 s on 16 vCPUs (Intel Xeon).", "Together these used 77 vCPU-minutes."]}}